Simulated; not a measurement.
{"formula": "CsTl2PaI8", "space_group": "P2/m", "property": "orbital make-up of the electronic states", "method": {"name": "r²SCAN+rVV10, with Löwdin's projections of the states", "program": "our DFT code", "known_error": "In our tests on 61 crystals, our DFT code and VASP agreed within 0.05 eV on a centre and 1 point on a share nine times in ten, but another choice of orbitals often changes a share by 10 to 60% of itself, and typically moves a centre by 0.1 eV, or by 0.3 for an early metal's d and 0.7 for a metal's p."}, "notes": ["Our DFT code projects the states on free atoms' orbitals, made orthogonal by Löwdin's method, and our own script averages over energy, so counts and shares are approximate.", "A shell's centre is the mean energy of the middle 80% of its filled states, over all its element's atoms, and its marks are the means around their 10% and 90% points. Its count includes its share of the bonds, so a formally empty shell has one too.", "Energies are from the valence-band top, and states are counted down to −12 eV, or −17 for Cs 5p, Tl 6s, Tl 6p, Pa 6d and I 5p. A shell may have gaps between its marks, so its centre is a mean and needn't be a level. Weight in a distant band can pull a mark far out, and the centre too.", "In reality the 5f states of Pa are much changed by spin–orbit coupling and by correlation, which are left out, so their figures are only a rough guide.", "The shares of the highest filled and the lowest empty state are means over any states that are degenerate with them. Those within 0.3 eV can differ, since a flatter band nearby can outweigh that state.", "The rest of the states lies in shells that aren't named, such as most elements' outer s, or in no orbital, as between the atoms. Most metals' empty p shells aren't projected on, so their neighbours' counts and shares take in part of that weight.", "The empty d shell of Cs isn't projected on, so the other atoms' shares take in part of that weight.", "The d shell of Pa is wide enough to take in part of the neighbours' states, so its weight in the filled states can be too high.", "These states are calculated without spin–orbit coupling, which would split Cs 5p, I 5p and Tl 6p.", "The remaining notes are on the crystal's structure and ground state.", "Few compounds of Pa have been made, so a missing competing phase is likelier than usual.", "Where empty 5f levels set the gap, that in r²SCAN+rVV10 can be far narrower than a hybrid functional's, and we haven't tested it against measurement.", "With spin–orbit coupling a gap in r²SCAN+rVV10 is usually too narrow, so it needn't be nearer the real one than the gap without."], "caution": "The crystal's structure or ground state is in some doubt; see the notes after the results.", "values": {"filled_shells": {"Cs 5p": {"electrons_per_atom": 6.0, "centre_eV": -7.88, "lower_mark_eV": -7.9, "upper_mark_eV": -7.8}, "Tl 6s": {"electrons_per_atom": 2.0, "centre_eV": -4.14, "lower_mark_eV": -5.0, "upper_mark_eV": -0.4}, "Tl 6p": {"electrons_per_atom": 1.0, "centre_eV": null, "lower_mark_eV": null, "upper_mark_eV": -0.6}, "Pa 6d": {"electrons_per_atom": 2.8, "centre_eV": null, "lower_mark_eV": null, "upper_mark_eV": -1.9}, "Pa 5f": {"electrons_per_atom": 1.7, "centre_eV": -1.64, "lower_mark_eV": -2.2, "upper_mark_eV": -0.7}, "I 5p": {"electrons_per_atom": 5.2, "centre_eV": -1.84, "lower_mark_eV": -3.3, "upper_mark_eV": -0.6}}, "shares_within_0.3_eV_of_the_valence_band_top_percent": {"I 5p": 73, "Tl 6s": 16, "Tl 6p": 4, "Pa 5f": 4, "Pa 6d": 2, "the rest": 1}, "shares_within_0.3_eV_of_the_conduction_band_bottom_percent": {"Pa 5f": 93, "I 5p": 6, "the rest": 1}, "shares_of_the_highest_filled_state_percent": {"I 5p": 70, "Tl 6s": 17, "Pa 5f": 11, "Tl 6p": 2, "the rest": 1}, "shares_of_the_lowest_empty_state_percent": {"Pa 5f": 99}}, "structure": {"cell": {"a": 6.967, "b": 10.791, "c": 8.29, "beta": 117.03}, "sites": [["Cs", "1a", 0, 0, 0], ["Tl", "2l", 0.5, 0.2201, 0.5], ["Pa", "1b", 0, 0.5, 0], ["I", "2m", 0.6222, 0, 0.2936], ["I", "2n", 0.4634, 0.5, 0.2362], ["I", "4o", 0.0466, 0.305, 0.7691]], "relaxed_in": "r²SCAN+rVV10", "starting_structure": "a calculated one from the Alexandria database"}, "ground_state": {"method": "r²SCAN+rVV10", "program": "our DFT code", "energy_above_hull_meV_per_atom": 53, "magnetic_order": "none"}, "notes_on_the_results": {"notes": ["Part of Tl 6p lies far down, among the s bands, which pull its lower mark down to −11.8 eV, and can pull its centre too, which comes out at −3.33 eV, so neither is given as a value.", "Part of Pa 6d lies far down, among the s bands, which pull its lower mark down to −12.4 eV, and can pull its centre too, which comes out at −4.00 eV, so neither is given as a value.", "The highest energy at which Cs 5p holds most of the states is −7.74 eV, and the next band begins 2.60 eV above that.", "The remaining notes are on the crystal's structure and ground state.", "The crystal's relaxation moved far from the starting structure.", "The crystal's strongest bonds, judged by their lengths, formed layers before its relaxation, and now form a three-dimensional network."]}, "run_times": {"this_property": ["Our DFT code, r²SCAN+rVV10 single point with density of states (12 atoms, 60 k-points, 432-point k-mesh for the density of states): 1.8 min on 16 vCPUs (Intel Xeon)."]}}